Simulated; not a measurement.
{"step": "SiCl2* → SiCl* + Cl*", "face": "Rh(111)", "about": "Part of a network of reactions for the thermal atomic layer deposition of Rh on itself. The slab was cut from the crystal at rev-vdW-DF2's lattice (a = 3.811 Å), and is 6.6 Å thick, with its lowest 50% of atoms held. In rev-vdW-DF2's tests of this slab with Cl, CO and an adatom, a finer k-mesh than the energies' moved an energy of adsorption by up to 0.01 eV (0.6%), a wider cell (where the site was the same) by 0.04 eV (2.1%), and more held layers by 0.06 eV (3.0%), where the percentages are of those energies' mean size. The clean slab has no moment in rev-vdW-DF2, but r²SCAN+rVV10 has a magnetic state that is 3 meV an atom lower, which isn't used.", "method": "Plane-wave PAW DFT in our DFT code. rev-vdW-DF2 made the structures and vibrations, from starts that learned potentials proposed, and r²SCAN+rVV10, optB88-vdW and RPBE are single points on those structures. optB88-vdW is close kin to rev-vdW-DF2, so their agreement shows little, and RPBE has no dispersion, so it binds large fragments too weakly. A star marks what is adsorbed. Each fragment is alone in its cell on a clean face, where a film that grows is crowded and rough. Energies are electronic, with no zero-point energy unless they say so. The slab is Rh64, with its lowest 32 atoms held, in a cell of 1.01 nm² by 22.5 Å, with a dipole correction. Its k-mesh is 2×2 shifted for structures and 3×3 shifted for energies, which are extrapolated from a Gaussian smearing of 0.2 eV. Each energy had a search for lower electronic states. rev-vdW-DF2's also tested for a magnet, and the other methods have spin only where it found one. Wavenumbers are with the slab held still, so by the reduced mass the stretch of a bond to one of its atoms is too low, by up to about half where that atom is much the lighter. Reactants and products are each at their lowest found, and apart, from runs that aren't among those timed here. Free molecules and solids were relaxed in rev-vdW-DF2 too, in cells and meshes of their own, and each method has one cutoff for them and the slab. Atoms count as bonded within 1.22 times the sum of their covalent radii plus 0.1 Å, and hollows of different stacking aren't told apart.", "search": "The learned potential PET-MAD began 18 scans and 40 guesses with the bonds half made, and refined the lowest, which it also tried at 24 other places. Another learned potential climbed from 32 copies of the lowest tops. DFT tried 3 of the lowest paths, and a lower one may exist. Moves between sites and conformers are taken to be faster than the step. One calculator jumped between all these structures, which is the likely cause of any warning on its trajectory's energy.", "known_errors": ["Against 15 barriers of small molecules on Ru, Rh, Ir and NiAl, derived from measurements (three are those of functionals that match molecular beams, one of them RPBE), the mean absolute error was 0.41 eV (46% of the mean size) in rev-vdW-DF2, 0.50 (55%) in r²SCAN+rVV10, 0.35 (39%) in optB88-vdW and 0.16 (18%) in RPBE. On average rev-vdW-DF2 put the 7 from the gas 0.56 eV (77%) too low, the 5 splittings on the surface 0.29 eV (31%) too low and the 3 recombinations 0.28 eV (22%) too high. In rev-vdW-DF2, 29 differences between them of over 0.2 eV (0.87 on average) were 58% off, and 86% had the right sign. So rev-vdW-DF2 missed our pass mark (0.2 eV and 25%, with differences under 50% off and 85% right in sign). RPBE met it. Trends between faces are barely tested. No measured case had a halogen, a precursor or a large ligand, or was on Mo or a silicide.", "A random 162 steps were searched again on PET-MAD alone, about three times as hard and from another seed. In rev-vdW-DF2 its top was over 0.1 eV lower (about 14% of a typical barrier) in 24, and that much higher in 11. Only 10 of the lower ones were converged saddles that lead to the products, and those were at most 0.5 eV lower.", "As a test of the program alone, VASP made r²SCAN+rVV10 single points on the same structures for 1099 steps of smaller fragments without spin. Its barriers differed from our DFT code's by a mean 0.004 eV (0.6% of their mean size), and by at most 0.03."], "outcome": "The top is a saddle that was converged on DFT's forces, with a negative curvature along its mode. DFT relaxations from its two sides gave the structures before and after it. Those could stop at 0.05 eV/Å, so either may be a shelf and no true minimum.", "top_above_the_reactants_eV": {"rev-vdW-DF2": 0.11, "r²SCAN+rVV10": 0.14, "optB88-vdW": 0.11, "RPBE": 0.15, "range": "0.04 eV, 31% of their mean size (0.03 eV without RPBE)"}, "top_above_the_free_molecule_eV": {"rev-vdW-DF2": -3.3, "r²SCAN+rVV10": -3.87, "optB88-vdW": -3.23, "RPBE": -2.37, "range": "1.50 eV, 47% of their mean size (0.64 eV without RPBE)", "signs": "agree"}, "reaction_energy_eV": {"rev-vdW-DF2": -0.59, "r²SCAN+rVV10": -0.7, "optB88-vdW": -0.52, "RPBE": -0.44, "range": "0.26 eV, 46% of their mean size (0.18 eV without RPBE)", "signs": "agree"}, "rates": {"about": "By transition-state theory, at kT/h over the highest in free energy of the top and the two sides, with no tunnelling, diffusion or count of equivalent paths. Where two fragments meet, a constant is per site, and is to be multiplied by both coverages. The adsorbate's atoms vibrate harmonically on a rigid slab, with imaginary modes and those under 50 cm⁻¹ raised to that, which understates the entropy of what is loosely bound.", "°C": [200, 300, 400], "forward": {"rev-vdW-DF2_zero_point_change_to_the_top_eV": -0.02, "rev-vdW-DF2_prefactor_over_the_top_at_300_°C_per_s": "4.6e+12", "log10_rate_constant_per_s": {"rev-vdW-DF2": [11.6, 11.8, 12.0], "r²SCAN+rVV10": [11.3, 11.6, 11.8], "optB88-vdW": [11.6, 11.8, 11.9], "RPBE": [11.2, 11.5, 11.7], "range": [0.4, 0.3, 0.3], "range_without_RPBE": [0.3, 0.2, 0.2]}}, "backward": {"rev-vdW-DF2_zero_point_change_to_the_top_eV": -0.02, "rev-vdW-DF2_prefactor_over_the_top_at_300_°C_per_s": "1.0e+13", "log10_rate_constant_per_s": {"rev-vdW-DF2": [5.8, 7.1, 8.0], "r²SCAN+rVV10": [4.3, 5.8, 6.9], "optB88-vdW": [6.4, 7.6, 8.4], "RPBE": [6.9, 8.0, 8.8], "range": [2.6, 2.2, 1.9], "range_without_RPBE": [2.1, 1.8, 1.5]}}, "from_the_gas": {"about": "Of an ideal gas that is trapped at every collision, and then either leaves or takes this step, on 15 sites a nm².", "collisions_per_site_and_s_at_10_Pa": [8100.0, 7400.0, 6800.0], "log10_chance_per_collision": {"rev-vdW-DF2": [0.0, 0.0, 0.0], "r²SCAN+rVV10": [0.0, 0.0, 0.0], "optB88-vdW": [0.0, 0.0, 0.0], "RPBE": [0.0, 0.0, 0.0], "range": [0.0, 0.0, 0.0], "range_without_RPBE": [0.0, 0.0, 0.0]}}}, "in_rev-vdW-DF2": {"apart": {"SiCl2*": "Cl to 1 Rh; Si to 3 Rh", "Cl*": "Cl to 3 Rh", "SiCl*": "Si to 3 Rh"}, "along_the_path": {"before": {"eV_against_the_top_on_the_structures_mesh": -0.08, "parting_Si2–Cl3_Å": 2.2, "bonded": "Si to 3 Rh; Cl to 1 Rh"}, "top": {"eV_against_the_top_on_the_structures_mesh": 0.0, "parting_Si2–Cl3_Å": 2.6, "bonded": "Si to 3 Rh; Cl to 1 Rh"}, "after": {"eV_against_the_top_on_the_structures_mesh": -0.65, "parting_Si2–Cl3_Å": 4.7, "bonded": "Si to 3 Rh; Cl to 3 Rh"}}, "at_the_top": {"bonds_to_the_slab_Å": {"Si2–Rh(s)": [2.29, 2.29, 2.44], "Cl3–Rh(s)": [2.36]}, "own_bonds_Å": {"Cl1–Si2": 2.05, "Si2–Cl3": 2.6}, "bader_charge_e": 0.39, "bader_charges_e": {"Cl1": -0.7, "Si2": 1.55, "Cl3": -0.45}, "work_function_eV": {"clean": 5.43, "with_it": 5.59}, "d_band_centre_of_the_bonded_atoms_when_clean_eV": -1.77, "largest_move_of_a_slab_atom_Å": 0.09, "wavenumbers_cm-1": "79i 46 56 75 112 218 237 253 588", "structure_Å": "Cl1 0.00 0.00 3.68; Si2 -0.56 0.32 1.74; Cl3 -2.73 1.57 2.42; Rh(s) -1.78 -0.62 0.04; Rh(s) 0.99 -0.57 0.08; Rh(s) -0.35 1.85 0.04; Rh(s) -3.08 1.78 0.09"}}, "notes": ["No barrier was sought between the gas and its adsorbed state."], "run_times": ["a search for a fragment's poses with the learned potential PET-MAD (67 atoms): 305 s on 16 vCPUs (AMD EPYC).", "a search for a step's saddles with the learned potential PET-MAD (67 atoms): 350 s on 16 vCPUs (AMD EPYC).", "rev-vdW-DF2 search for a saddle and its ends in our DFT code, with the learned potential PET-MAD choosing the steps (67 atoms): 514 s on 16 vCPUs (AMD EPYC).", "rev-vdW-DF2 relaxation of a slab in our DFT code (64 atoms): 27 s on 16 vCPUs (AMD EPYC).", "rev-vdW-DF2 single point on a slab in our DFT code, with a search for lower electronic states, 3 runs (64 to 67 atoms): 21 to 787 s each on 16 vCPUs (AMD EPYC, Intel Xeon).", "r²SCAN+rVV10 single point on a slab in our DFT code, with a search for lower electronic states, 2 runs (64 to 67 atoms): 103 to 799 s each on 16 vCPUs (AMD EPYC, Intel Xeon).", "optB88-vdW single point on a slab in our DFT code, with a search for lower electronic states, 2 runs (64 to 67 atoms): 33 to 43 s each on 16 vCPUs (AMD EPYC).", "RPBE single point on a slab in our DFT code, with a search for lower electronic states, 2 runs (64 to 67 atoms): 26 to 39 s each on 16 vCPUs (AMD EPYC).", "searches for saddles and their ends with a learned potential, and not DFT (67 atoms): 13 s on one shared H100.", "rev-vdW-DF2 force constants of an adsorbate by finite differences in our DFT code (67 atoms): 226 s on 16 vCPUs (AMD EPYC)."]}